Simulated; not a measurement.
{"formula": "PbVO3", "space_group": "P4mm", "property": "phonon spectrum", "method": {"name": "harmonic phonons by finite displacements in r²SCAN+U", "program": "The DFT code for the forces and phonopy 4.13 for the interpolation, with our own scripts for the force constants and sums", "known_error": "In our tests of r²SCAN on magnetic insulators, mostly with a U, the highest optical frequency at Γ, without any longitudinal shift, was typically 1% from the measured one and at worst 35% (17 crystals), and the entropy, which lacks the spins' part, up to 22% too low (4)."}, "notes": ["The force constants are from frozen waves at 7 distinct wavevectors, on a superlattice that is at least 10 Å across.", "The LO–TO splitting is from Born charges and ε∞ found by perturbation theory with PBEsol+U, on the crystal as relaxed in PBEsol+U, with a U of 2.4 eV on V, so the longitudinal modes and the highest frequency are less sure than the rest.", "The optical frequencies at Γ are without the shift of the longitudinal modes.", "The sums over the modes are given whether or not the crystal survives to each temperature, and leave out anharmonicity, thermal expansion and the spins' part.", "An instability between the calculated wavevectors could be missed, as could a weak one to a uniform strain.", "The Debye temperature is that of a Debye spectrum with the same mean frequency, and can lie far from the usual one, which rests on the sound waves.", "The dispersion's lines are in the reciprocal axes of the conventional cell, and run from Γ up to the wave that doubles the primitive cell. A point with * is interpolated, which is least sure for the lowest branches, and can make a real mode imaginary. At ζ = 0 the longitudinal modes have their shift for that direction.", "The vibrations are calculated without spin–orbit coupling, which can shift them with such heavy atoms.", "The remaining notes are on the crystal's structure and ground state.", "The measured crystal that matches it was made under high pressure, and may be only metastable at normal pressure.", "r²SCAN+U can choose the wrong magnetic order, or give one to a crystal that really has none.", "A U can give moments to a compound with one d electron that really has none, as it does the metal SrVO₃, and VO₂, whose ions really pair."], "structure": {"cell": {"a": 3.79, "c": 4.771}, "sites": [["Pb", "1a", 0, 0, 0], ["V", "1b", 0.5, 0.5, 0.4317], ["O", "1b", 0.5, 0.5, 0.7766], ["O", "2c", 0.5, 0, 0.3068]], "relaxed_in": "r²SCAN+U (U = 1 eV on V)", "starting_structure": "a measured one from the Crystallography Open Database"}, "values": {"has_imaginary_modes": false, "highest_frequency_cm-1": 978, "optical_frequencies_at_gamma_cm-1": [131, 131, 191, 259, 259, 323, 372, 372, 440, 495, 495, 890], "highest_longitudinal_frequency_at_gamma_cm-1": 968, "frequencies_at_zone_boundary_cm-1": {"Z": [56, 56, 82, 153, 153, 188, 229, 229, 328, 380, 380, 493, 493, 496, 978], "R": [69, 72, 78, 167, 171, 196, 277, 323, 359, 370, 396, 455, 466, 586, 904], "X": [72, 77, 99, 179, 202, 226, 289, 313, 345, 369, 372, 468, 492, 601, 880], "M": [88, 88, 91, 148, 148, 196, 252, 323, 323, 388, 388, 422, 497, 677, 875], "A": [96, 99, 99, 188, 188, 196, 203, 298, 298, 387, 387, 420, 485, 648, 906]}, "dispersion_cm-1": {"(ζ, 0, 0)": {"ζ = 0": [0, 0, 0, 131, 152, 191, 259, 261, 323, 372, 440, 448, 495, 615, 890], "ζ = 1/8*": [28, 38, 46, 137, 164, 194, 263, 263, 322, 373, 428, 456, 493, 617, 888], "ζ = 1/4*": [54, 61, 77, 154, 180, 210, 273, 277, 324, 372, 409, 469, 485, 618, 883], "ζ = 3/8*": [70, 71, 94, 172, 194, 224, 284, 301, 334, 370, 387, 474, 484, 609, 880], "ζ = 1/2": [72, 77, 99, 179, 202, 226, 289, 313, 345, 369, 372, 468, 492, 601, 880]}, "(ζ, ζ, 0)": {"ζ = 0": [0, 0, 0, 131, 152, 191, 259, 261, 323, 372, 440, 448, 495, 615, 890], "ζ = 1/8*": [29, 39, 72, 144, 166, 198, 262, 272, 318, 373, 422, 465, 483, 626, 886], "ζ = 1/4*": [55, 66, 95, 157, 190, 211, 270, 313, 315, 363, 386, 456, 487, 649, 878], "ζ = 3/8*": [77, 78, 97, 151, 176, 230, 238, 320, 345, 365, 368, 435, 497, 670, 875], "ζ = 1/2": [88, 88, 91, 148, 148, 196, 252, 323, 323, 388, 388, 422, 497, 677, 875]}, "(0, 0, ζ)": {"ζ = 0": [0, 0, 0, 131, 131, 218, 259, 259, 323, 372, 372, 490, 495, 495, 968], "ζ = 1/8*": [23, 23, 29, 133, 133, 213, 255, 255, 324, 373, 373, 491, 495, 495, 970], "ζ = 1/4*": [42, 42, 56, 139, 139, 203, 245, 245, 325, 375, 375, 493, 495, 495, 973], "ζ = 3/8*": [52, 52, 74, 149, 149, 192, 234, 234, 327, 378, 378, 494, 494, 495, 977], "ζ = 1/2": [56, 56, 82, 153, 153, 188, 229, 229, 328, 380, 380, 493, 493, 496, 978]}}, "density_of_states": {"bin_width_cm-1": 50, "percent_of_modes": [2, 18, 1, 14, 8, 7, 11, 12, 5, 10, 0, 2, 4, 1, 0, 0, 0, 3, 3, 0]}, "mean_frequency_cm-1": 325, "mean_frequency_by_element_cm-1": {"Pb": 92, "V": 341, "O": 397}, "debye_temperature_of_the_mean_frequency_K": 623, "widest_gap_cm-1": 198, "branch_groups": [{"branches": 3, "range_cm-1": [0, 100], "kinetic_energy_percent": {"Pb": 88}}, {"branches": 11, "range_cm-1": [131, 677], "kinetic_energy_percent": {"O": 73, "V": 24}}, {"branches": 1, "range_cm-1": [875, 978], "kinetic_energy_percent": {"O": 75, "V": 25}}], "zero_point_energy_meV_per_atom": 60.4, "vibrational_free_energy_meV_per_atom": {"50 K": 60, "100 K": 58, "200 K": 46, "298 K": 26, "600 K": -73, "1000 K": -259}, "vibrational_entropy_J_per_K_mol_atoms": {"50 K": 2.4, "100 K": 6.9, "200 K": 15.9, "298 K": 23.1, "600 K": 38.4, "1000 K": 50.6}, "isochoric_heat_capacity_J_per_K_mol_atoms": {"50 K": 4.3, "100 K": 9.4, "200 K": 16.4, "298 K": 19.8, "600 K": 23.3, "1000 K": 24.3}, "isochoric_specific_heat_at_298_K_J_per_g_K": 0.324, "mean_on_site_force_constant_N_per_m": {"Pb": 137, "V": 477, "O": 188}, "rms_displacement_along_one_axis_at_298_K_Å": {"Pb": 0.084, "V": 0.071, "O": 0.095}, "rms_displacement_along_one_axis_at_0_K_Å": {"Pb": 0.033, "V": 0.038, "O": 0.06}, "rms_displacement_by_axis_at_298_K_Å": {"Pb": {"c": 0.09, "perpendicular to c": 0.08}, "V": {"c": 0.083, "perpendicular to c": 0.064}, "O": {"c": 0.102, "perpendicular to c": 0.092}}}, "measured": ["The measured highest Raman-active phonon that isn't an LO mode is 874 cm⁻¹, at room temperature, by polarised Raman spectroscopy, on a single crystal (Bouvier et al., Journal of Physics and Chemistry of Solids, 2022).", "A measured frequency includes anharmonicity, which a harmonic one leaves out, and a mode that the measurement doesn't see can lie higher.", "Measured: highest zone-centre phonon 876 cm⁻¹ (powder, unpolarized Raman)."], "ground_state": {"method": "r²SCAN+U", "program": "dft", "energy_above_hull_meV_per_atom": 15, "magnetic_order": "antiferromagnetic"}, "notes_on_the_results": {"notes": ["The zone's boundary is listed only where a wave doubles the cell. The softest mode there has 89% of its kinetic energy on Pb, and moves the atoms mostly perpendicular to c. Pb moves furthest.", "The forces are those of its calculated antiferromagnetic order at 0 K."]}, "run_times": {"this_property": ["r²SCAN+U single point (10 atoms, 6×6×6 k-mesh, spin-polarised): 19 s on 4 vCPUs (AMD EPYC).", "r²SCAN+U single point, 37 runs (spin-polarised): from 11 s (10 atoms, 6×6×6 k-mesh) to 62 s (20 atoms, 108 k-points) on 16 vCPUs, summing to 16 min.", "PBEsol+U single point, 4 runs (10 atoms, spin-polarised): from 4 s to 8 s (both of those: 75 k-points) on 4 vCPUs, summing to 20 s.", "PBEsol+U search for the lowest filling of the orbitals, 2 runs (10 atoms, 16 k-points, spin-polarised, light settings): 5 to 6 s each on 4 vCPUs.", "PBEsol+U relaxation (10 atoms, 75 k-points, spin-polarised, 8 steps): 4 s on one H100 GPU.", "PBEsol+U relaxation (10 atoms, 288 k-points, spin-polarised, 2 steps): 9 s on 4 vCPUs (AMD EPYC 9R45).", "PBEsol+U single point with band energies (10 atoms, 288 k-points, bands at 61 k-points, spin-polarised): 8 s on 16 vCPUs (AMD EPYC).", "PBEsol+U single point with band energies (10 atoms, 288 k-points, bands at 22 k-points, spin-polarised): 3 s on one H100 GPU.", "PBEsol+U DFPT permittivity and Born charges with their ground state (10 atoms, 5×5×5 k-mesh, 6×6×6 k-mesh for the field's response in a reduced basis, 10×10×10 k-mesh for the sum of the electric susceptibility, spin-polarised): 5.2 min on 4 vCPUs (Intel Xeon).", "phonopy, phonon spectrum and thermal properties from given force constants (5 atoms): 1 s on 4 vCPUs (AMD EPYC).", "phonopy, phonon density of states from given force constants (5 atoms): 1 s on 4 vCPUs (AMD EPYC).", "phonopy, phonon dispersion from given force constants (5 atoms): 2 s on 4 vCPUs (AMD EPYC).", "Together these used 4.8 vCPU-hours and 7 s of an H100."]}}